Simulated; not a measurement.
{"material": "amorphous SiO₂/largely crystalline HfO₂ with an oxide layer of 75% Mg and 25% Sr", "family": "dipole layers between amorphous silica and largely crystalline hafnia", "design": {"dopant": "Sr", "codopant": "Mg", "share": 75}, "added_cations_1e14_per_cm2": {"Mg": 5.44, "Sr": 1.81}, "method": "Learned potentials made this structure. NEP89 quenched the two films, and PET-MAD relaxed them, and then, with every mass set to 25 u, melted the middle of the stack at 5000 K, held it at 3200 K for 4.5 ps, cooled it to 1400 K in 9 ps and then to 100 K, and relaxed it. r²SCAN at 500 eV (PAW, Γ point, dipole correction) then relaxed it for up to 12 steps, towards 0.12 eV/Å. Atoms tagged 0 stayed where the potentials put them, and those tagged 2 moved as one body. The undoped stacks' and crystalline oxides' values were calculated beforehand in the DFT code, with the same PAW files. A threshold shift is the vacuum step of a blank, which is the same stack with a layer of HfO₂, less this stack's.", "check_against_measurements": "This method missed its check: for six elements, differences between mean shifts were 0.32 V off, where 0.25 was allowed and predicting no change gives 0.44. That supports a large change's direction, and not its size. The other quantities are unchecked. Measured with Sr alone, in other stacks: the most negative of five caps of unknown dose (Kirsch et al., Applied Physics Letters, 2008), whose shifts were 0.25 to 0.6 V in size (Sivasubramani et al., VLSI Symposium 2007).", "limits": "There is no silicon channel, gate metal or fixed charge, and the layer was put at the interface by hand. The potentials have no explicit long-range electrostatics. PET-MAD's energies favour large dipoles more than r²SCAN's do, so it probably exaggerates differences between layers. The slab's free faces can set its gap. The melt's height is fixed by an assumed volume for each oxide, which the added thickness mostly repeats.", "note": "This is one small glass. Its step scatters from glass to glass by 0.6 to 1.2 V, depending on the layer, so only the mean of many is a prediction. A state's shares are as the DFT code divides it among the atoms, and another division would give other shares.", "zero_of_the_shifts": "The blank only adds HfO₂ to HfO₂, which should shift nothing, yet its vacuum step lies 0.26 ± 0.05 V from that of the stack with no layer, for an unknown cause. So the zero of these shifts is unsure by about that much, and those from the blank were mostly more negative than the measured ones.", "threshold_shift_of_all_cells_V": {"mean": -0.595, "standard_error": 0.08, "cells": 128, "mean_from_the_stack_with_no_layer": -0.33}, "r2SCAN": {"vacuum_step_hafnia_less_silica_eV": -1.057, "slab_gap_eV": 4.242, "highest_filled_state_shares": {"Si": 0.04, "O": 0.94, "Hf": 0.0, "Mg": 0.01, "Sr": 0.0}, "lowest_empty_state_shares": {"Si": 0.01, "O": 0.43, "Hf": 0.52, "Mg": 0.02, "Sr": 0.02}, "threshold_shift_V": -0.548, "largest_force_left_eV_per_angstrom": 0.078, "dopants": {"Mg": {"effective_coordination_number": 4.0, "oxygen_bond_angstrom": 2.019, "share_of_its_oxygens_on_Si": 0.67, "share_of_its_oxygens_on_Hf": 0.44}, "Sr": {"effective_coordination_number": 5.32, "oxygen_bond_angstrom": 2.49, "share_of_its_oxygens_on_Si": 0.67, "share_of_its_oxygens_on_Hf": 0.56}}, "Si_O_Si_bridges": 41, "oxygens_on_one_Si": 14, "O_O_bonds": 0}, "structure_from_the_learned_potentials": {"cell_angstrom": [10.5, 10.5, 28.0], "elements": "Si Si O O Si O O Si O Si Si Si O O O O Si Si O O O O Si O O O O O Si O Si O O O O O Si O Si O Si O O O O O O O O O Si O Si Si Si Si O Si O O O O O Si Si O O O O O O Si O Hf O Hf O O O O O O O O O Hf O Hf Hf O O O O O O Hf Hf O Hf Hf O O O O O O Hf Hf O Hf Hf Hf O O Hf O Hf O O Hf O Hf O O Hf Hf O Hf O O O O O O Hf O O O O Hf O Hf O O O O O Mg Sr Mg O Mg O O Mg O Mg Mg Sr O", "tags": "0110000100011010001011010101101001010110101110000001011100011110110101012221211111212112122112121111211222211121222122222222121122211122112211111111111111111111", "positions_angstrom": [[4.136, 7.156, 6.532], [6.939, 0.027, 14.065], [7.942, 3.308, 11.498], [8.192, 3.64, 8.85], [0.783, 10.255, 6.184], [3.46, 0.611, 9.216], [5.888, 6.121, 8.75], [3.53, 8.638, 11.405], [10.328, 5.417, 8.129], [1.398, 2.364, 6.677], [1.23, 7.497, 6.103], [6.634, 7.527, 13.972], [0.26, 9.134, 12.128], [1.045, 3.868, 6.253], [2.291, 4.023, 10.59], [9.166, 0.664, 9.049], [3.33, 0.616, 7.608], [4.938, 7.411, 9.147], [6.055, 6.438, 12.898], [4.761, 0.127, 7.069], [3.879, 4.926, 13.814], [6.604, 9.076, 13.358], [5.347, 4.935, 7.728], [4.238, 10.13, 11.449], [4.253, 4.158, 8.637], [3.054, 8.159, 12.864], [7.31, 9.97, 7.285], [1.329, 6.279, 10.003], [0.643, 8.986, 10.561], [4.71, 5.647, 6.412], [9.022, 3.552, 10.328], [0.608, 2.029, 8.058], [0.932, 1.259, 5.548], [0.736, 0.04, 10.047], [3.703, 7.352, 8.091], [4.676, 4.935, 11.21], [5.804, 9.42, 7.353], [4.459, 2.403, 10.709], [1.269, 1.696, 14.612], [8.168, 1.87, 6.903], [0.055, 1.307, 9.362], [9.794, 10.191, 6.78], [8.324, 3.478, 14.266], [6.982, 1.419, 13.142], [2.208, 8.634, 10.442], [0.265, 6.257, 5.659], [1.03, 7.616, 7.732], [5.348, 8.243, 6.285], [2.071, 10.156, 7.202], [5.714, 8.797, 8.857], [7.937, 3.423, 7.276], [10.152, 2.343, 10.516], [8.584, 0.428, 7.527], [3.575, 1.001, 10.786], [3.902, 3.877, 10.25], [1.133, 5.086, 11.079], [6.418, 3.913, 7.1], [10.377, 4.962, 6.566], [2.784, 7.264, 5.675], [4.499, 7.547, 10.684], [1.254, 5.62, 12.61], [10.019, 4.758, 10.761], [6.017, 3.824, 13.162], [0.256, 6.779, 8.897], [5.079, 5.138, 12.772], [0.092, 1.851, 13.499], [2.973, 2.084, 6.979], [10.074, 8.034, 9.732], [0.846, 8.879, 5.332], [0.437, 0.577, 15.515], [8.918, 4.305, 6.322], [7.415, 3.014, 13.002], [3.716, 0.278, 22.603], [10.336, 7.276, 21.14], [6.202, 2.026, 20.84], [8.719, 5.519, 18.498], [6.199, 5.525, 20.847], [4.708, 9.057, 17.106], [7.524, 3.814, 18.856], [7.288, 5.393, 16.811], [4.794, 5.446, 17.072], [2.25, 7.199, 18.604], [0.95, 9.024, 20.848], [10.098, 3.836, 18.963], [0.948, 5.526, 20.853], [0.813, 7.215, 17.03], [2.03, 8.998, 16.914], [2.423, 2.027, 22.232], [6.079, 0.269, 17.284], [8.964, 3.775, 22.608], [8.925, 2.031, 20.644], [5.74, 0.317, 15.139], [10.044, 0.309, 18.936], [3.678, 2.033, 20.648], [7.198, 9.015, 16.993], [10.335, 3.776, 21.137], [3.379, 2.0, 18.565], [9.921, 5.468, 16.78], [0.844, 3.742, 17.21], [8.631, 2.081, 18.508], [6.2, 9.025, 20.844], [9.928, 8.936, 16.976], [1.805, 1.914, 17.274], [3.676, 9.024, 20.651], [3.714, 3.775, 22.606], [8.922, 5.525, 20.651], [2.422, 5.524, 22.236], [3.379, 8.939, 18.573], [2.671, 0.98, 14.348], [8.598, 8.97, 18.515], [2.421, 9.024, 22.235], [0.86, 0.11, 17.412], [8.964, 0.278, 22.598], [8.963, 7.276, 22.61], [7.671, 9.024, 22.232], [1.996, 5.499, 16.652], [10.339, 0.276, 21.131], [6.523, 3.774, 22.658], [3.673, 5.525, 20.65], [7.672, 2.027, 22.228], [3.713, 7.275, 22.605], [5.088, 0.276, 21.133], [6.525, 0.278, 22.658], [1.273, 3.774, 22.664], [3.392, 5.526, 18.497], [7.67, 5.524, 22.235], [7.141, 2.081, 16.98], [6.042, 3.79, 17.478], [1.276, 0.277, 22.658], [1.273, 7.278, 22.668], [6.522, 7.276, 22.66], [4.798, 7.26, 18.965], [4.862, 0.381, 18.948], [2.349, 0.162, 18.87], [5.085, 3.775, 21.132], [8.925, 9.022, 20.65], [4.803, 3.758, 19.055], [10.075, 7.19, 18.878], [0.951, 2.027, 20.844], [5.085, 7.274, 21.134], [4.625, 2.231, 16.958], [6.0, 7.269, 17.222], [7.521, 7.191, 18.671], [2.297, 3.842, 18.682], [0.622, 7.492, 14.969], [7.576, 0.284, 18.706], [8.158, 7.158, 14.454], [0.604, 0.751, 12.067], [4.402, 2.471, 14.489], [1.172, 7.589, 13.088], [2.292, 1.372, 11.597], [9.199, 1.746, 15.04], [9.733, 2.428, 16.866], [8.406, 10.433, 14.714], [8.534, 5.312, 15.241], [1.465, 3.286, 15.142], [2.067, 5.082, 14.458], [9.396, 8.722, 15.041], [3.667, 9.277, 14.88], [5.617, 7.472, 15.22]]}, "structure_after_r2SCAN": {"cell_angstrom": [10.5, 10.5, 28.0], "elements": "Si Si O O Si O O Si O Si Si Si O O O O Si Si O O O O Si O O O O O Si O Si O O O O O Si O Si O Si O O O O O O O O O Si O Si Si Si Si O Si O O O O O Si Si O O O O O O Si O Hf O Hf O O O O O O O O O Hf O Hf Hf O O O O O O Hf Hf O Hf Hf O O O O O O Hf Hf O Hf Hf Hf O O Hf O Hf O O Hf O Hf O O Hf Hf O Hf O O O O O O Hf O O O O Hf O Hf O O O O O Mg Sr Mg O Mg O O Mg O Mg Mg Sr O", "tags": "0110000100011010001011010101101001010110101110000001011100011110110101012221211111212112122112121111211222211121222122222222121122211122112211111111111111111111", "positions_angstrom": [[4.136, 7.156, 6.532], [6.996, 0.008, 13.974], [7.94, 3.335, 11.456], [8.192, 3.64, 8.85], [0.783, 10.255, 6.184], [3.46, 0.611, 9.216], [5.888, 6.121, 8.75], [3.524, 8.641, 11.381], [10.328, 5.417, 8.129], [1.398, 2.364, 6.677], [1.23, 7.497, 6.103], [6.703, 7.515, 13.885], [0.266, 9.121, 12.111], [1.045, 3.868, 6.253], [2.303, 4.013, 10.565], [9.166, 0.664, 9.049], [3.33, 0.616, 7.608], [4.938, 7.411, 9.147], [6.12, 6.413, 12.827], [4.761, 0.127, 7.069], [3.917, 4.935, 13.77], [6.663, 9.06, 13.257], [5.347, 4.935, 7.728], [4.242, 10.127, 11.441], [4.253, 4.158, 8.637], [3.048, 8.145, 12.828], [7.31, 9.97, 7.285], [1.351, 6.278, 9.984], [0.644, 8.984, 10.543], [4.71, 5.647, 6.412], [9.034, 3.57, 10.308], [0.608, 2.029, 8.058], [0.932, 1.259, 5.548], [0.727, 0.044, 10.048], [3.703, 7.352, 8.091], [4.703, 4.926, 11.18], [5.804, 9.42, 7.353], [4.474, 2.397, 10.697], [1.314, 1.678, 14.557], [8.168, 1.87, 6.903], [0.052, 1.312, 9.362], [9.794, 10.191, 6.78], [8.362, 3.473, 14.202], [7.052, 1.397, 13.049], [2.212, 8.651, 10.407], [0.265, 6.257, 5.659], [1.03, 7.616, 7.732], [5.348, 8.243, 6.285], [2.071, 10.156, 7.202], [5.714, 8.797, 8.857], [7.937, 3.423, 7.276], [10.155, 2.359, 10.502], [8.584, 0.428, 7.527], [3.587, 1.002, 10.78], [3.914, 3.868, 10.243], [1.15, 5.08, 11.052], [6.418, 3.913, 7.1], [10.377, 4.962, 6.566], [2.784, 7.264, 5.675], [4.494, 7.543, 10.678], [1.262, 5.601, 12.582], [10.033, 4.773, 10.734], [6.035, 3.796, 13.132], [0.256, 6.779, 8.897], [5.122, 5.127, 12.735], [0.13, 1.865, 13.455], [2.973, 2.084, 6.979], [10.072, 8.026, 9.726], [0.846, 8.879, 5.332], [0.473, 0.577, 15.464], [8.918, 4.305, 6.322], [7.439, 3.003, 12.956], [3.796, 0.262, 22.513], [10.416, 7.26, 21.05], [6.282, 2.01, 20.75], [8.794, 5.502, 18.416], [6.28, 5.509, 20.757], [4.794, 9.043, 17.023], [7.599, 3.8, 18.768], [7.366, 5.384, 16.726], [4.871, 5.429, 16.984], [2.328, 7.179, 18.528], [1.03, 9.008, 20.757], [10.176, 3.823, 18.882], [1.028, 5.51, 20.763], [0.887, 7.198, 16.971], [2.113, 8.976, 16.827], [2.503, 2.011, 22.142], [6.156, 0.244, 17.2], [9.044, 3.759, 22.518], [9.005, 2.015, 20.554], [5.797, 0.304, 15.044], [10.115, 0.303, 18.849], [3.758, 2.017, 20.558], [7.285, 8.993, 16.907], [10.415, 3.76, 21.047], [3.455, 1.981, 18.484], [9.998, 5.454, 16.7], [0.926, 3.73, 17.152], [8.707, 2.066, 18.42], [6.28, 9.009, 20.754], [10.002, 8.925, 16.911], [1.873, 1.894, 17.213], [3.756, 9.008, 20.561], [3.794, 3.759, 22.516], [9.002, 5.509, 20.561], [2.502, 5.508, 22.146], [3.462, 8.92, 18.487], [2.702, 0.935, 14.285], [8.668, 8.955, 18.436], [2.502, 9.008, 22.145], [0.942, 0.08, 17.343], [9.044, 0.262, 22.508], [9.043, 7.26, 22.52], [7.751, 9.008, 22.142], [2.074, 5.482, 16.576], [10.419, 0.26, 21.041], [6.603, 3.758, 22.568], [3.753, 5.509, 20.56], [7.753, 2.011, 22.138], [3.793, 7.259, 22.515], [5.168, 0.26, 21.043], [6.605, 0.262, 22.568], [1.353, 3.758, 22.574], [3.474, 5.508, 18.411], [7.751, 5.508, 22.145], [7.219, 2.057, 16.892], [6.126, 3.771, 17.391], [1.356, 0.261, 22.568], [1.353, 7.262, 22.577], [6.603, 7.26, 22.57], [4.878, 7.243, 18.874], [4.939, 0.363, 18.858], [2.423, 0.137, 18.793], [5.165, 3.759, 21.042], [9.005, 9.006, 20.56], [4.882, 3.738, 18.958], [10.15, 7.172, 18.795], [1.031, 2.011, 20.754], [5.166, 7.258, 21.044], [4.697, 2.206, 16.876], [6.085, 7.246, 17.137], [7.595, 7.171, 18.587], [2.375, 3.828, 18.611], [0.655, 7.471, 14.922], [7.644, 0.269, 18.617], [8.223, 7.15, 14.368], [0.616, 0.725, 12.051], [4.408, 2.456, 14.446], [1.18, 7.565, 13.05], [2.298, 1.375, 11.578], [9.236, 1.739, 14.988], [9.795, 2.448, 16.783], [8.454, 10.416, 14.64], [8.612, 5.305, 15.165], [1.548, 3.257, 15.082], [2.098, 5.064, 14.398], [9.448, 8.711, 14.989], [3.742, 9.249, 14.813], [5.692, 7.472, 15.137]]}, "run_times": ["melt and quench of 2 cells with the learned potential PET-MAD, 64 runs (160 atoms): 2,382 to 5,599 s each on 4 vCPUs (AMD EPYC, Intel Xeon).", "r²SCAN relaxation, 128 runs (160 atoms): 110 to 929 s each on 16 vCPUs (AMD EPYC, Intel Xeon).", "HSE06 single point, 4 runs (160 atoms): 426 to 671 s each on 16 vCPUs (AMD EPYC)."]}